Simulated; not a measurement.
{"material": "RhO₂ on ZnO(000-1)", "family": "contacts to zinc oxide and gallium oxide", "design": {"semiconductor": "ZnO", "face": "(000-1)", "contact": "RhO2"}, "name": "RhO₂ on ZnO(000-1)", "semiconductor": "ZnO", "semiconductor_face": "(000-1)", "contact": "RhO2", "contact_structure": "relaxed from COD 1538934", "contact_space_group": "P4_2/mnm", "spin": "none, so any magnetic order is left out", "terminating_element": null, "segregated_element": null, "method": "Periodic cells of alternating semiconductor and contact, each with two interfaces and its own orientation of the contact, which takes the strain. The learned potential PET-MAD chose each cell's endings and arrangement. Our DFT code then relaxed all but the semiconductor's middle in r²SCAN (PAW, 480 eV). A barrier joins r²SCAN's Fermi level to the bulk's HSE06 band edges through the electrostatic potential in that middle, with spin–orbit coupling in the valence edge. It is the named face's, and the interface energy is the mean of that face's and the opposite one's. The interface energy is against the bulk semiconductor and the strained contact, whose strain energy is the learned potential's, at the chemical potentials given, which are in the middle of any range that is left free, and against the pure element for any added atoms. That with no reservoir has each cell at the potentials that favour it least, of those that the two crystals allow. A relaxation has settled once its forces are under 0.12 eV/Å and the next step promises under 0.03 eV, or once they are under 0.35 eV/Å and two steps have gained under 0.03 eV.", "check_against_measurements": {"summary": "This method failed its comparison with measurements on such contacts. Against published electron barriers of 28 contacts on ZnO and β-Ga₂O₃, it was 0.57 eV off (root mean square), and 0.28 eV too low on average. The difference between two contacts was 0.75 eV off, which is worse than the 0.25 eV of predicting none, as it makes barriers vary with the metal far more than measured ones do. Compounds and interface energies are unchecked. That comparison came before the search was made to favour stoichiometric faces, and a rerun of most of its cases was still worse than predicting none. The calculated gaps of ZnO and β-Ga₂O₃ are only 2.50 and 4.19 eV, against a measured 3.35 (as quoted in Allen's thesis, University of Canterbury, 2008) and 4.88 (as quoted by Mock et al., Physical Review B 96, 245205, 2017), so hole barriers are probably too low. So these values are this method's, and aren't known to be a real contact's.", "properties": {}}, "notes": ["with one cell, the barrier is that of the arrangement found, and another search could give a different one", "on this polar face the barrier is rough, as the potential's slope in the semiconductor's middle is followed in a straight line to the face", "every interface is clean and at 0 K; the search lets the outer 3 to 4 Å of each crystal mix, which for a reactive metal can take up most or all of the contact, as that may be only 11 Å thick", "the search is short and can miss the lowest arrangement, and the barriers have no image lowering or band bending", "the k-mesh is shifted to leave out the zone's centre, so states at a band's very edge aren't sampled; a negative barrier means that the Fermi level lies in the band, and its size is rough", "VASP supplied the band edges' small steps from the k-mesh to the true extrema, and the spin–orbit shift", "the search could add or remove outer atoms, so the element that meets the contact needn't be the one that usually ends this face"], "caution": "Some of these results are doubtful; see the notes after them.", "electron_barrier_eV": -0.01, "hole_barrier_eV": 2.51, "hse06_band_gap_eV": 2.5, "interface_energy_J_per_m2": 1.62, "interface_energy_with_no_reservoir_J_per_m2": 1.62, "values_are": "means over the cells", "cells_without_a_result": 0, "barrier_standard_error_eV": 0.27, "barrier_standard_error_is": "from the 0.27 eV by which such a contact's cells usually scatter", "chemical_potentials_against_the_elements_eV": {"Zn": -2.56, "O": -0.71, "Rh": -1.43}, "cells": [{"contact_face": "(101)", "contact_strains_percent": [3.0, -3.7], "area_angstrom2": 72.7, "formula": "O132Rh30Zn72", "electron_barrier_eV": -0.01, "hole_barrier_eV": 2.51, "interface_energy_J_per_m2": 1.62, "rough_electron_barrier_at_the_opposite_face_eV": 1.54, "k_mesh": [6, 2, 1], "largest_force_eV_per_angstrom": 0.028, "relaxation_settled": true, "thickest_mixed_layer_angstrom": 0.0, "contact_atoms": 90, "contact_atoms_over_3.6_angstrom_from_the_semiconductors": 47, "structure_from_the_learned_potential": {"lattice_angstrom": [[4.858, 2.805, 0.0], [-6.478, 11.219, 0.0], [-0.928, 3.812, 36.389]], "species": ["Rh", "Rh", "Rh", "Rh", "Rh", "Rh", "O", "O", "O", "O", "O", "O", "O", "O", "O", "O", "O", "O", "Rh", "Rh", "Rh", "Rh", "Rh", "Rh", "O", "O", "O", "O", "O", "O", "O", "O", "Zn", "Zn", "Zn", "Zn", "Zn", "Zn", "Zn", "Zn", "O", "O", "O", "O", "O", "O", "O", "O", "Zn", "Zn", "Zn", "Zn", "Zn", "Zn", "Zn", "Zn", "O", "O", "O", "O", "O", "O", "O", "O", "Zn", "Zn", "Zn", "Zn", "Zn", "Zn", "Zn", "Zn", "O", "O", "O", "O", "O", "O", "O", "O", "Zn", "Zn", "Zn", "Zn", "Zn", "Zn", "Zn", "Zn", "O", "O", "O", "O", "O", "O", "O", "O", "Zn", "Zn", "Zn", "Zn", "Zn", "Zn", "Zn", "Zn", "O", "O", "O", "O", "O", "O", "O", "O", "Zn", "Zn", "Zn", "Zn", "Zn", "Zn", "Zn", "Zn", "O", "O", "O", "O", "O", "O", "O", "O", "Zn", "Zn", "Zn", "Zn", "Zn", "Zn", "Zn", "Zn", "O", "O", "O", "O", "O", "O", "O", "O", "Zn", "Zn", "Zn", "Zn", "Zn", "Zn", "Zn", "Zn", "O", "O", "O", "O", "O", "O", "O", "O", "Zn", "Zn", "Zn", "Zn", "Zn", "Zn", "Zn", "Zn", "O", "O", "O", "O", "O", "O", "O", "O", "O", "O", "O", "O", "Rh", "Rh", "Rh", "Rh", "Rh", "Rh", "O", "O", "O", "O", "O", "O", "O", "O", "O", "O", "O", "O", "Rh", "Rh", "Rh", "Rh", "Rh", "Rh", "O", "O", "O", "O", "O", "O", "O", "O", "O", "O", "O", "O", "Rh", "Rh", "Rh", "Rh", "Rh", "Rh", "O", "O", "O", "O", "O", "O", "O", "O", "O", "O", "O", "O"], "cartesian_positions_angstrom": [[-4.267, 10.336, -13.571], [3.569, 2.368, -13.571], [1.429, 6.096, -13.511], [-2.103, 6.606, -13.51], [0.084, 2.845, -13.504], [-0.736, 9.879, -13.504], [-2.684, 4.922, -12.672], [-0.318, 6.442, -12.672], [-2.485, 10.204, -12.696], [-0.516, 1.172, -12.695], [1.874, 2.714, -12.692], [-4.811, 8.691, -12.693], [-2.238, 12.852, -11.901], [-4.57, 11.281, -11.898], [2.12, 5.346, -11.822], [-2.412, 7.584, -11.824], [-0.12, 9.165, -11.762], [-0.226, 3.737, -11.763], [0.206, 0.419, -11.047], [-2.775, 11.2, -11.047], [-1.984, 4.222, -11.002], [-0.578, 7.398, -11.004], [-4.148, 7.998, -10.952], [1.607, 3.634, -10.951], [-1.235, 5.811, -10.126], [1.171, 7.256, -10.123], [3.393, 3.465, -10.126], [-3.395, 9.631, -10.129], [1.112, 1.858, -10.074], [-1.076, 11.271, -10.077], [1.189, 4.584, -9.365], [-3.536, 7.164, -9.364], [1.461, 6.422, -8.248], [-1.81, 6.48, -8.248], [1.607, 1.066, -8.224], [-1.519, 12.09, -8.223], [-3.235, 9.294, -8.201], [3.186, 3.78, -8.198], [0.03, 3.811, -8.031], [0.073, 9.35, -8.032], [-3.244, 11.274, -7.657], [-6.439, 11.199, -7.655], [-1.573, 8.424, -7.593], [-1.596, 2.85, -7.592], [-4.83, 8.46, -7.379], [1.665, 2.817, -7.377], [-0.166, 5.696, -7.408], [1.605, 8.239, -7.407], [0.004, 11.241, -5.447], [-3.241, 11.236, -5.64], [1.626, 8.375, -5.492], [-1.617, 8.415, -5.591], [3.237, 5.616, -5.591], [-0.034, 5.64, -5.493], [0.01, -0.005, -5.639], [1.637, 2.802, -5.446], [-1.65, 12.176, -4.913], [1.619, 0.903, -4.913], [-0.006, 9.343, -4.893], [-3.209, 9.388, -4.912], [1.63, 6.502, -4.875], [-1.655, 6.582, -4.875], [3.283, 3.752, -4.912], [-0.012, 3.744, -4.893], [-1.619, 12.154, -2.929], [1.619, 0.935, -2.929], [0.0, 9.35, -2.929], [-3.239, 9.35, -2.929], [1.619, 6.545, -2.929], [-1.619, 6.545, -2.929], [3.239, 3.74, -2.929], [0.0, 3.74, -2.929], [0.0, 11.219, -2.296], [-3.239, 11.219, -2.296], [1.619, 8.415, -2.296], [-1.619, 8.415, -2.296], [3.239, 5.61, -2.296], [0.0, 5.61, -2.296], [0.0, 0.0, -2.296], [1.619, 2.805, -2.296], [0.0, 11.219, -0.316], [-3.239, 11.219, -0.316], [1.619, 8.415, -0.316], [-1.619, 8.415, -0.316], [3.239, 5.61, -0.316], [0.0, 5.61, -0.316], [0.0, 0.0, -0.316], [1.619, 2.805, -0.316], [-1.619, 12.154, 0.316], [1.619, 0.935, 0.316], [0.0, 9.35, 0.316], [-3.239, 9.35, 0.316], [1.619, 6.545, 0.316], [-1.619, 6.545, 0.316], [3.239, 3.74, 0.316], [0.0, 3.74, 0.316], [-1.619, 12.154, 2.296], [1.619, 0.935, 2.296], [0.0, 9.35, 2.296], [-3.239, 9.35, 2.296], [1.619, 6.545, 2.296], [-1.619, 6.545, 2.296], [3.239, 3.74, 2.296], [0.0, 3.74, 2.296], [0.0, 11.219, 2.929], [-3.239, 11.219, 2.929], [1.619, 8.415, 2.929], [-1.619, 8.415, 2.929], [3.239, 5.61, 2.929], [0.0, 5.61, 2.929], [0.0, 0.0, 2.929], [1.619, 2.805, 2.929], [-0.009, 11.227, 4.895], [-3.245, 11.229, 4.908], [1.609, 8.392, 4.888], [-1.64, 8.41, 4.888], [3.247, 5.594, 4.908], [0.005, 5.592, 4.895], [0.007, 0.014, 4.904], [1.638, 2.798, 4.904], [-1.622, 12.169, 5.54], [1.619, 0.94, 5.581], [-0.01, 9.346, 5.495], [-3.248, 9.355, 5.535], [1.622, 6.529, 5.535], [-1.625, 6.532, 5.496], [3.246, 3.732, 5.581], [0.013, 3.725, 5.541], [-0.03, 9.337, 7.446], [-1.639, 6.513, 7.446], [-1.619, 12.198, 7.507], [0.045, 3.706, 7.508], [1.622, 6.516, 7.506], [-3.255, 9.355, 7.506], [3.258, 3.718, 7.566], [1.617, 0.951, 7.566], [-1.63, 8.38, 8.094], [1.59, 8.412, 8.095], [-0.018, 11.193, 8.107], [-0.026, 5.597, 8.108], [-3.216, 11.223, 8.137], [-1.598, 2.812, 8.138], [1.639, 2.81, 8.252], [-6.457, 11.222, 8.251], [-1.659, 8.315, 10.037], [1.522, 8.41, 10.039], [-0.062, 11.141, 10.054], [-0.09, 5.577, 10.054], [-3.166, 11.236, 10.098], [-1.56, 2.841, 10.097], [1.701, 2.82, 10.266], [0.064, 0.045, 10.264], [-3.274, 9.304, 10.571], [1.571, 6.518, 10.572], [-0.096, 9.271, 10.785], [-1.728, 6.485, 10.784], [-4.725, 12.14, 10.826], [3.303, 3.844, 10.826], [-1.557, 12.15, 10.838], [0.037, 3.78, 10.837], [-3.345, 9.211, 12.472], [1.46, 6.492, 12.474], [-0.396, 9.295, 12.708], [-1.86, 6.216, 12.707], [0.077, 3.949, 12.775], [-1.39, 12.1, 12.777], [-4.609, 12.106, 12.827], [3.335, 3.957, 12.828], [1.923, 2.711, 13.22], [0.083, 0.29, 13.224], [-2.047, 10.159, 13.302], [-1.933, 4.356, 13.299], [-0.022, 5.989, 13.369], [-4.537, 8.201, 13.37], [2.362, 4.86, 14.324], [-4.312, 10.827, 14.335], [0.305, 8.533, 14.29], [-2.17, 7.211, 14.288], [-2.118, 12.361, 14.502], [-0.064, 3.182, 14.497], [1.731, 3.21, 15.21], [-6.056, 11.094, 15.215], [-3.904, 7.406, 15.181], [-0.394, 6.932, 15.179], [-1.753, 3.648, 15.228], [-2.562, 10.669, 15.237], [1.252, 1.486, 16.028], [3.542, 3.126, 16.019], [1.363, 6.821, 16.024], [-0.771, 10.541, 16.049], [-0.968, 5.266, 16.038], [-3.126, 8.983, 16.034], [-0.725, 7.892, 16.865], [-2.887, 11.55, 16.953], [1.426, 4.108, 16.93], [-3.24, 6.642, 16.868], [-5.431, 10.383, 16.94], [-1.157, 2.924, 16.945], [-2.448, 8.235, 17.732], [-4.602, 11.969, 17.755], [-0.306, 4.514, 17.747], [-1.087, 11.491, 17.765], [3.217, 4.026, 17.745], [1.053, 7.781, 17.724], [-4.161, 8.598, 18.61], [0.15, 1.139, 18.583], [-2.023, 4.889, 18.594], [-1.635, 9.822, 18.61], [2.705, 2.339, 18.594], [0.506, 6.11, 18.584], [0.738, 8.728, 19.441], [-1.41, 12.437, 19.468], [2.892, 4.963, 19.446], [-1.787, 7.492, 19.447], [-3.955, 11.224, 19.468], [0.354, 3.757, 19.442], [-0.98, 9.078, 20.312], [-3.131, 12.815, 20.31], [1.165, 5.354, 20.284], [-4.485, 9.542, 20.32], [-0.173, 2.069, 20.285], [-2.336, 5.826, 20.301], [-2.702, 9.454, 21.172], [1.614, 1.974, 21.126], [-0.549, 5.727, 21.155], [-0.169, 10.669, 21.172], [4.159, 3.196, 21.154], [1.974, 6.948, 21.128], [-2.644, 6.763, 22.017], [-4.811, 10.507, 22.016], [-0.494, 3.039, 21.962], [-0.31, 8.323, 22.015], [-2.477, 12.08, 22.023], [1.849, 4.59, 21.96]]}, "structure_relaxed_in_r2scan": {"lattice_angstrom": [[4.858, 2.805, 0.0], [-6.478, 11.219, 0.0], [-0.851, 3.857, 36.403]], "species": ["Rh", "Rh", "Rh", "Rh", "Rh", "Rh", "O", "O", "O", "O", "O", "O", "O", "O", "O", "O", "O", "O", "Rh", "Rh", "Rh", "Rh", "Rh", "Rh", "O", "O", "O", "O", "O", "O", "O", "O", "Zn", "Zn", "Zn", "Zn", "Zn", "Zn", "Zn", "Zn", "O", "O", "O", "O", "O", "O", "O", "O", "Zn", "Zn", "Zn", "Zn", "Zn", "Zn", "Zn", "Zn", "O", "O", "O", "O", "O", "O", "O", "O", "Zn", "Zn", "Zn", "Zn", "Zn", "Zn", "Zn", "Zn", "O", "O", "O", "O", "O", "O", "O", "O", "Zn", "Zn", "Zn", "Zn", "Zn", "Zn", "Zn", "Zn", "O", "O", "O", "O", "O", "O", "O", "O", "Zn", "Zn", "Zn", "Zn", "Zn", "Zn", "Zn", "Zn", "O", "O", "O", "O", "O", "O", "O", "O", "Zn", "Zn", "Zn", "Zn", "Zn", "Zn", "Zn", "Zn", "O", "O", "O", "O", "O", "O", "O", "O", "Zn", "Zn", "Zn", "Zn", "Zn", "Zn", "Zn", "Zn", "O", "O", "O", "O", "O", "O", "O", "O", "Zn", "Zn", "Zn", "Zn", "Zn", "Zn", "Zn", "Zn", "O", "O", "O", "O", "O", "O", "O", "O", "Zn", "Zn", "Zn", "Zn", "Zn", "Zn", "Zn", "Zn", "O", "O", "O", "O", "O", "O", "O", "O", "O", "O", "O", "O", "Rh", "Rh", "Rh", "Rh", "Rh", "Rh", "O", "O", "O", "O", "O", "O", "O", "O", "O", "O", "O", "O", "Rh", "Rh", "Rh", "Rh", "Rh", "Rh", "O", "O", "O", "O", "O", "O", "O", "O", "O", "O", "O", "O", "Rh", "Rh", "Rh", "Rh", "Rh", "Rh", "O", "O", "O", "O", "O", "O", "O", "O", "O", "O", "O", "O"], "cartesian_positions_angstrom": [[-4.279, 10.32, -13.564], [3.55, 2.368, -13.563], [1.421, 6.082, -13.504], [-2.119, 6.606, -13.503], [0.074, 2.85, -13.503], [-0.737, 9.868, -13.504], [-2.64, 4.887, -12.684], [-0.327, 6.496, -12.686], [-2.474, 10.305, -12.735], [-0.419, 1.13, -12.732], [1.87, 2.804, -12.714], [-4.736, 8.642, -12.718], [-2.301, 12.894, -11.844], [-4.563, 11.203, -11.842], [2.064, 5.372, -11.783], [-2.416, 7.52, -11.784], [-0.167, 9.185, -11.729], [-0.23, 3.686, -11.727], [0.208, 0.443, -11.042], [-2.755, 11.188, -11.043], [-1.976, 4.228, -10.996], [-0.568, 7.402, -10.997], [-4.131, 8.004, -10.935], [1.622, 3.647, -10.932], [-1.189, 5.77, -10.148], [1.16, 7.313, -10.147], [3.421, 3.602, -10.141], [-3.266, 9.583, -10.144], [1.17, 1.863, -10.105], [-1.044, 11.311, -10.107], [1.229, 4.569, -9.314], [-3.53, 7.203, -9.316], [1.452, 6.415, -8.262], [-1.819, 6.472, -8.262], [1.588, 1.05, -8.218], [-1.539, 12.075, -8.219], [-3.24, 9.253, -8.189], [3.153, 3.793, -8.186], [0.027, 3.815, -8.001], [0.074, 9.342, -8.002], [-3.263, 11.25, -7.676], [-6.466, 11.189, -7.676], [-1.563, 8.412, -7.582], [-1.596, 2.86, -7.581], [-4.86, 8.454, -7.37], [1.65, 2.79, -7.369], [-0.181, 5.702, -7.41], [1.606, 8.219, -7.411], [-0.001, 11.241, -5.433], [-3.245, 11.231, -5.649], [1.63, 8.37, -5.493], [-1.614, 8.411, -5.586], [3.237, 5.62, -5.585], [-0.035, 5.645, -5.492], [0.005, -0.008, -5.648], [1.636, 2.796, -5.432], [-1.661, 12.175, -4.915], [1.615, 0.892, -4.915], [-0.002, 9.34, -4.894], [-3.208, 9.385, -4.916], [1.629, 6.498, -4.871], [-1.657, 6.58, -4.871], [3.283, 3.751, -4.916], [-0.011, 3.746, -4.894], [-1.619, 12.154, -2.929], [1.619, 0.935, -2.929], [0.0, 9.35, -2.929], [-3.239, 9.35, -2.929], [1.619, 6.545, -2.929], [-1.619, 6.545, -2.929], [3.239, 3.74, -2.929], [0.0, 3.74, -2.929], [0.0, 11.219, -2.296], [-3.239, 11.219, -2.296], [1.619, 8.415, -2.296], [-1.619, 8.415, -2.296], [3.239, 5.61, -2.296], [0.0, 5.61, -2.296], [0.0, 0.0, -2.296], [1.619, 2.805, -2.296], [0.0, 11.219, -0.316], [-3.239, 11.219, -0.316], [1.619, 8.415, -0.316], [-1.619, 8.415, -0.316], [3.239, 5.61, -0.316], [0.0, 5.61, -0.316], [0.0, 0.0, -0.316], [1.619, 2.805, -0.316], [-1.619, 12.154, 0.316], [1.619, 0.935, 0.316], [0.0, 9.35, 0.316], [-3.239, 9.35, 0.316], [1.619, 6.545, 0.316], [-1.619, 6.545, 0.316], [3.239, 3.74, 0.316], [0.0, 3.74, 0.316], [-1.619, 12.154, 2.296], [1.619, 0.935, 2.296], [0.0, 9.35, 2.296], [-3.239, 9.35, 2.296], [1.619, 6.545, 2.296], [-1.619, 6.545, 2.296], [3.239, 3.74, 2.296], [0.0, 3.74, 2.296], [0.0, 11.219, 2.929], [-3.239, 11.219, 2.929], [1.619, 8.415, 2.929], [-1.619, 8.415, 2.929], [3.239, 5.61, 2.929], [0.0, 5.61, 2.929], [0.0, 0.0, 2.929], [1.619, 2.805, 2.929], [-0.01, 11.228, 4.893], [-3.245, 11.23, 4.906], [1.608, 8.392, 4.887], [-1.641, 8.411, 4.887], [3.247, 5.594, 4.906], [0.006, 5.592, 4.893], [0.007, 0.016, 4.902], [1.639, 2.798, 4.902], [-1.623, 12.17, 5.54], [1.618, 0.94, 5.583], [-0.011, 9.346, 5.493], [-3.248, 9.355, 5.536], [1.622, 6.528, 5.537], [-1.625, 6.532, 5.494], [3.245, 3.731, 5.583], [0.014, 3.724, 5.54], [-0.038, 9.334, 7.443], [-1.646, 6.509, 7.443], [-1.624, 12.2, 7.506], [0.043, 3.703, 7.506], [1.616, 6.512, 7.507], [-3.263, 9.354, 7.506], [3.255, 3.717, 7.567], [1.614, 0.951, 7.567], [-1.638, 8.375, 8.088], [1.581, 8.409, 8.088], [-0.027, 11.189, 8.105], [-0.035, 5.592, 8.105], [-3.22, 11.222, 8.134], [-1.601, 2.81, 8.135], [1.636, 2.809, 8.254], [-6.46, 11.222, 8.253], [-1.679, 8.315, 10.032], [1.51, 8.399, 10.033], [-0.072, 11.145, 10.053], [-0.094, 5.572, 10.054], [-3.171, 11.237, 10.096], [-1.562, 2.841, 10.097], [1.699, 2.818, 10.273], [0.058, 0.048, 10.271], [-3.286, 9.305, 10.563], [1.565, 6.512, 10.561], [-0.11, 9.266, 10.766], [-1.74, 6.479, 10.765], [-4.73, 12.136, 10.827], [3.296, 3.847, 10.828], [-1.566, 12.152, 10.832], [0.034, 3.774, 10.833], [-3.383, 9.242, 12.479], [1.463, 6.453, 12.477], [-0.425, 9.292, 12.688], [-1.879, 6.193, 12.688], [0.087, 3.941, 12.79], [-1.396, 12.116, 12.788], [-4.618, 12.094, 12.848], [3.319, 3.959, 12.85], [1.895, 2.709, 13.211], [0.066, 0.265, 13.213], [-2.064, 10.187, 13.278], [-1.919, 4.326, 13.273], [-0.044, 5.995, 13.351], [-4.543, 8.177, 13.355], [2.288, 4.869, 14.333], [-4.341, 10.756, 14.341], [0.214, 8.552, 14.31], [-2.2, 7.122, 14.308], [-2.184, 12.366, 14.514], [-0.093, 3.119, 14.508], [1.702, 3.195, 15.208], [-6.084, 11.077, 15.211], [-3.928, 7.397, 15.175], [-0.413, 6.916, 15.17], [-1.767, 3.635, 15.217], [-2.581, 10.664, 15.226], [1.281, 1.449, 16.0], [3.525, 3.168, 15.995], [1.356, 6.876, 15.983], [-0.785, 10.606, 16.023], [-0.917, 5.222, 16.008], [-3.078, 8.948, 15.992], [-0.73, 7.807, 16.903], [-2.898, 11.457, 16.994], [1.417, 4.011, 16.976], [-3.317, 6.68, 16.906], [-5.517, 10.423, 16.981], [-1.241, 2.961, 16.985], [-2.445, 8.243, 17.736], [-4.602, 11.974, 17.758], [-0.304, 4.518, 17.755], [-1.084, 11.493, 17.773], [3.221, 4.026, 17.751], [1.058, 7.779, 17.726], [-4.143, 8.696, 18.579], [0.165, 1.236, 18.55], [-2.006, 4.988, 18.558], [-1.539, 9.788, 18.577], [2.796, 2.304, 18.559], [0.6, 6.076, 18.55], [0.76, 8.65, 19.486], [-1.388, 12.352, 19.52], [2.912, 4.884, 19.499], [-1.844, 7.553, 19.493], [-4.014, 11.282, 19.516], [0.292, 3.816, 19.494], [-0.946, 9.101, 20.324], [-3.094, 12.838, 20.316], [1.202, 5.378, 20.297], [-4.448, 9.562, 20.334], [-0.139, 2.089, 20.297], [-2.299, 5.848, 20.308], [-2.651, 9.57, 21.152], [1.664, 2.094, 21.101], [-0.498, 5.848, 21.126], [-0.04, 10.654, 21.15], [4.29, 3.179, 21.123], [2.101, 6.935, 21.104], [-2.588, 6.713, 22.067], [-4.758, 10.444, 22.074], [-0.438, 2.971, 22.026], [-0.336, 8.399, 22.069], [-2.496, 12.153, 22.073], [1.82, 4.672, 22.024]]}}], "notes_on_the_results": {"notes": ["at electron barriers under 0.37 eV the Fermi level is inside r²SCAN's own conduction band, whose electrons may hold the barrier up"]}, "run_times": ["structure search with the learned potential PET-MAD (234 atoms): 1,366 s on 16 vCPUs (AMD EPYC).", "r²SCAN relaxation in our DFT code (234 atoms): 691 s on 16 vCPUs (Intel Xeon).", "r²SCAN single point in our DFT code (234 atoms): 1,886 s on 16 vCPUs (Intel Xeon)."]}